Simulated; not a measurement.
{"formula": "Cs5BiMo4O16", "space_group": "C2/c", "property": "point defect", "of": {"defect": "Bi on Cs's site", "site": ["Cs", "4e", 0, 0.0606, 0.25]}, "method": {"name": "HSE06 supercell at one k-point, with the atoms held where r²SCAN left them after a search in PBEsol, and corrected for its size", "program": "VASP 6.6.1, with our DFT code for the band gap and the permittivities, and pydefect 0.10.1 for the correction"}, "notes": ["Only the nearest neighbours are listed, so longer bonds may be left out.", "The remaining notes are on the crystal's structure and ground state.", "With spin–orbit coupling a gap in r²SCAN is usually too narrow, so it needn't be nearer the real one than the gap without."], "caution": "Some of these results are doubtful; see the notes after them.", "structure": {"cell": {"a": 8.393, "b": 25.449, "c": 10.475, "beta": 109.98}, "sites": [["Cs", "4e", 0, 0.0606, 0.25], ["Cs", "8f", 0.1106, 0.4405, 0.9434], ["Cs", "8f", 0.121, 0.1879, 0.948], ["Bi", "4e", 0, 0.3043, 0.25], ["Mo", "8f", 0.2094, 0.3122, 0.6386], ["Mo", "8f", 0.2247, 0.0725, 0.6468], ["O", "8f", 0.0027, 0.0753, 0.5799], ["O", "8f", 0.0268, 0.31, 0.4829], ["O", "8f", 0.1084, 0.1792, 0.4024], ["O", "8f", 0.1918, 0.363, 0.7453], ["O", "8f", 0.1893, 0.3658, 0.2648], ["O", "8f", 0.1996, 0.4388, 0.4862], ["O", "8f", 0.2119, 0.4809, 0.2419], ["O", "8f", 0.2284, 0.2511, 0.727]], "relaxed_in": "r²SCAN", "starting_structure": "a calculated one from the Materials Project"}, "values": {"host_band_gap_eV": 4.87, "stable_charges": [4, 2, 1, 0], "further_charges_may_be_stable": true, "transition_levels": [{"charges": "+4/+2", "above_valence_band_eV": 0.92, "below_conduction_band_eV": 3.95}, {"charges": "+2/+1", "above_valence_band_eV": 3.43, "below_conduction_band_eV": 1.44}, {"charges": "+1/0", "above_valence_band_eV": 3.81, "below_conduction_band_eV": 1.06}]}, "ground_state": {"method": "r²SCAN", "program": "our DFT code", "energy_above_hull_meV_per_atom": 0, "magnetic_order": "none"}, "notes_on_the_results": {"notes": ["Charges from +4 to 0 were calculated, in a supercell of 104 atoms whose images lie 11.0 Å apart. There, at one mean-value k-point, away from Γ, VASP relaxed 22 defect structures with PBEsol, and then, with r²SCAN, the best at each charge that the defect held. A relaxation stops, often at its first step in the second functional, once it is predicted to gain under 4 meV more in the first or 8 meV in the second, and that gain is counted. One that runs out of steps may have up to 50 meV left. The size correction (after Kumagai and Oba) uses a static permittivity of 7.6 to 14.1 by axis. Of three sites it is on the one that is lowest at a charge of +4, by 0.76 and 0.80 eV in PBEsol. Its other charges were started only there, and on another site its levels may differ.", "VASP then ran HSE06 on five of the defect's structures and on the perfect cell, with the atoms held. Those are the states that were stable in r²SCAN or might become so, and the hybrid hasn't tested any other charge. The valence-band top is the perfect cell's highest level, moved by r²SCAN's step from its k-point to the true top, and the gap of 4.9 eV is HSE06's by our DFT code. These values leave out spin–orbit coupling, which narrows the ground state's gap by 0.45 eV.", "As the Fermi level rises through the gap, the defect's charge goes from +4 to +2, then +1, then 0. (+4/+2) lies 0.92 eV above the valence-band top and 3.95 eV below the conduction-band bottom. It takes more than one electron at once (negative U), and there the charge +3 lies 0.34 eV higher. (+2/+1) lies 3.43 eV above the valence-band top and 1.44 eV below the conduction-band bottom. (+1/0) lies 3.81 eV above the valence-band top and 1.06 eV below the conduction-band bottom. No negative state was found to be stable in the gap.", "Counting from the valence-band top, the study from r²SCAN's energies, in the same gap, has (+4/+2) at 0.95 eV; (+2/+1) at 3.37 eV; (+1/0) at 3.72 eV.", "At a charge of +4, it has 7 O at 2.20 to 3.52 Å, where Cs had 10 O at 3.04 to 3.47 Å (of which 3 O are now 3.32 to 4.25 Å away), and lies 0.4 Å off the site, and one O atom has moved 1.1 Å towards the defect's site. At a charge of +2, it has 7 O at 2.18 to 3.48 Å, where Cs had 10 O at 3.04 to 3.47 Å (of which 3 O are now 3.34 to 4.16 Å away), and lies 0.5 Å off the site, and one O atom has moved 1.1 Å towards the defect's site. At a charge of +1, with one unpaired electron and 83% of the atoms' spin on one Bi, it has 8 O at 2.29 to 3.60 Å, where Cs had 10 O at 3.04 to 3.47 Å (of which 2 O are now 4.05 to 4.16 Å away), and 4 O atoms have moved 0.9 to 1.0 Å off their sites. At a charge of 0, it has 5 O at 2.22 to 3.54 Å, where Cs had 10 O at 3.04 to 3.47 Å (of which 5 O are now 3.43 to 4.39 Å away), and lies 0.5 Å off the site, and one O atom has moved 1.4 Å off its site.", "No run was made at a negative charge, since the search stops where PBEsol shows no level of the defect's own for more electrons, so such a state isn't ruled out. Not every starting structure settled in the search for a distortion that traps an electron at a charge of +4, so a lower state at a charge of +3 may have been missed.", "In the study in r²SCAN, the last hole at a charge of +4 is bound hardly more deeply, if at all, than one that traps itself in the perfect crystal, which gains 0.84 eV with its self-interaction avoided. So it may belong or pass to the host, and that charge may not be stable. In such a compound of Bi and Mo, HSE06's gap may be too wide as well as too narrow, and the levels' depths err with it.", "The remaining notes are on the crystal's structure and ground state.", "The ground state's band edges weren't searched for again with spin–orbit coupling, so its gap with that may be too wide.", "Without spin–orbit coupling, a wide gap in r²SCAN of an oxide of Bi is typically within about 10% of the measured edge of absorption."], "on_the_method": {"known_error": "This sort of defect wasn't checked systematically, but donors' levels deeper than 0.1 eV were 0.3 eV from measured ones on average, and anion vacancies' 0.5 eV."}}, "run_times": {"this_property": ["Our DFT code, r²SCAN single point (52 atoms, 10 k-points): 12 s on 16 vCPUs (AMD EPYC).", "Our DFT code, HSE06 single point with band energies (52 atoms, 6 k-points, bands at 1 k-point): 6.3 min on 32 vCPUs (Intel Xeon).", "Our DFT code, r²SCAN single point with band energies (52 atoms, 20 k-points, bands at 4 k-points): 53 s on 16 vCPUs (Intel Xeon).", "Our DFT code, r²SCAN DFPT Γ-point phonons, permittivity and Born charges with their ground state (52 atoms, 10 k-points, further k-points of its own for the field's response): 4.5 min on 16 vCPUs (AMD EPYC).", "pydefect, finite-size charge corrections, 32 runs: 2 to 5 s each on 4 vCPUs, summing to 91 s.", "Its runs, timed or not, include those on the perfect crystal, and the semilocal search for the defect's structures."]}}